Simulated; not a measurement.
{"formula": "CsLi2SeBr", "space_group": "I4mm", "property": "band gap", "method": {"name": "HSE06, without phonons or spin–orbit coupling, but for the values that name the coupling", "program": "dft", "known_error": "In our tests on crystals other than halides to which it gave 4 to 6 eV, HSE06 missed 14 measured band gaps by 0.4 eV on average, nearly always too narrow, and 28 edges of absorption by as much, either way."}, "notes": ["HSE06's band edges were sought on its k-mesh, at points where the ground state's bands lie at or near their edges, and where its own levels pointed to a narrower gap. So a place that symmetry doesn't fix is usually taken from those bands, and is only rough.", "Coordinates of k are in the reciprocal axes of the conventional cell."], "structure": {"cell": {"a": 4.344, "c": 14.155}, "sites": [["Cs", "2a", 0, 0, 0], ["Li", "4b", 0, 0.5, 0.2317], ["Se", "2a", 0, 0, 0.6467], ["Br", "2a", 0, 0, 0.3414]], "relaxed_in": "r²SCAN+rVV10", "starting_structure": "a calculated one from the Alexandria database"}, "values": {"band_gap_eV": 4.22, "gap_type": "indirect", "valence_top_at": "near k = (0.4, 0, 1)", "conduction_bottom_at": "Γ", "least_direct_gap_eV": 4.27, "least_direct_gap_at": "Γ", "band_gap_with_spin_orbit_eV": 4.15}, "ground_state": {"method": "r²SCAN+rVV10", "program": "dft", "energy_above_hull_meV_per_atom": 63, "band_gap_eV": 3.77, "magnetic_order": "none"}, "notes_on_the_results": {"notes": ["The gap with spin–orbit coupling is HSE06's, less the 0.07 eV that the coupling takes from the gap in r²SCAN on this structure."]}, "run_times": {"this_property": ["HSE06 single point with band energies (5 atoms, 75 k-points, bands at 4 k-points): 11 s on 16 vCPUs (Intel Xeon).", "r²SCAN single point, 2 runs (5 atoms): 5 s (64 k-points) and 15 s (288 k-points) on 4 vCPUs (Intel Xeon).", "r²SCAN single point with band energies, 2 runs (5 atoms, 64 k-points): 4 s (bands at 13 k-points) and 16 s (bands at 54 k-points) on 4 vCPUs (Intel Xeon).", "r²SCAN+SOC single point with band energies (5 atoms, 64 k-points, with a search for the band edges over many further k-points): 9 s on 16 vCPUs (Intel Xeon).", "Together these used 8.0 vCPU-minutes.", "Of these, the runs added for a study of the band edges with spin–orbit coupling (methods run: r²SCAN, r²SCAN+SOC) used 5.1 vCPU-minutes.", "A calculation may also rest on runs that weren't added for it."]}}